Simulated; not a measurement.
{"formula": "C16H12Cd3N2O16", "space_group": "P-1", "property": "refractive index and optical absorption", "method": {"name": "r²SCAN+rVV10 by independent particles, moved to HSE06's gap, without excitons, local fields, phonons or spin–orbit coupling", "program": "dft", "known_error": "In our tests on 54 crystals with direct gaps over 1.2 eV, it missed the refractive index measured below the gap by 3% on average, while Abbe numbers were about a quarter too high, and absorption near the edge was often only half the measured."}, "notes": ["Local fields, which are strong in a molecule or a molecular ion, would lower the index most along its bonds, and can halve the birefringence, though they hardly changed a carbonate's.", "The remaining notes are on the crystal's structure and ground state.", "The gap in r²SCAN+rVV10 is typically 20 to 30% too narrow, by our tests."], "values": {"refractive_index_at_long_wavelengths": 1.77, "electronic_permittivity": 3.12, "refractive_index_at_589_nm": 1.81, "refractive_index_at_589_nm_by_polarisation": {"at 23° from a": 1.6, "at 17° from c": 1.89, "at 27° from b": 1.91}, "birefringence_at_long_wavelengths": 0.285, "birefringence_at_589_nm": 0.318, "abbe_number": 26, "onset_of_direct_absorption_at_1_per_μm_eV": 4.14, "onset_above_band_gap_eV": 0.08, "onset_of_direct_absorption_at_10_per_μm_eV": 4.79, "direct_absorption_at_589_nm_per_μm": 0, "efficiency_of_an_ideal_solar_cell_0.5_μm_thick_by_direct_absorption_percent": 0.0}, "structure": {"cell": {"a": 6.479, "b": 8.337, "c": 9.962, "alpha": 109.06, "beta": 98.72, "gamma": 98.85}, "sites": [["N", "2i", 0.3089, 0.1359, 0.5488], ["H", "2i", 0.0382, 0.3517, 0.1115], ["H", "2i", 0.1256, 0.7819, 0.6235], ["H", "2i", 0.2086, 0.7204, 0.9355], ["H", "2i", 0.2081, 0.8275, 0.2161], ["H", "2i", 0.4618, 0.2405, 0.1229], ["H", "2i", 0.5265, 0.6584, 0.984], ["Cd", "1a", 0, 0, 0], ["Cd", "2i", 0.428, 0.4363, 0.6734], ["C", "2i", 0.0845, 0.5884, 0.3354], ["C", "2i", 0.1583, 0.7814, 0.4109], ["C", "2i", 0.1711, 0.8588, 0.5591], ["C", "2i", 0.2178, 0.8844, 0.3321], ["C", "2i", 0.2508, 0.037, 0.6243], ["C", "2i", 0.2765, 0.1287, 0.7857], ["C", "2i", 0.2892, 0.0626, 0.4056], ["C", "2i", 0.3554, 0.1822, 0.3275], ["O", "2i", 0.0737, 0.7383, 0.9666], ["O", "2i", 0.0859, 0.4873, 0.6478], ["O", "2i", 0.2041, 0.515, 0.2565], ["O", "2i", 0.224, 0.0345, 0.8557], ["O", "2i", 0.3087, 0.1199, 0.1906], ["O", "2i", 0.3508, 0.2905, 0.8369], ["O", "2i", 0.4482, 0.6629, 0.8927], ["O", "2i", 0.4584, 0.3336, 0.4052]], "relaxed_in": "r²SCAN+rVV10", "starting_structure": "a measured one from the Crystallography Open Database"}, "ground_state": {"method": "r²SCAN+rVV10", "program": "dft", "energy_above_hull_meV_per_atom": 140, "magnetic_order": "none"}, "notes_on_the_results": {"notes": ["Every transition is moved up by 1.00 eV, which makes the least direct gap 4.06 eV, as in HSE06. That is also its band gap.", "The transition across r²SCAN+rVV10's least direct gap, at Γ, is forbidden or nearly so: its Kane energy 2|p|²/m is under 0.01 eV. The first transition at that point whose mean Kane energy is 1 eV or more lies 1.07 eV higher.", "Some polarisation reaches 1 per μm at 4.11 eV, and at 4.41 eV all of them do, a spread of 0.30 eV. The first polarisation lies at 52° from b and the last at 20° from a, 90° apart.", "Up to 11 eV, the mean ε₂, smoothed by 0.1 eV, has peaks of 3.9 at 5.5 eV and 1.7 at 8.0 eV.", "The onsets share the error of HSE06's gap. In our tests on crystals other than halides to which it gave 4 to 6 eV, HSE06 missed 14 measured band gaps by 0.4 eV on average, nearly always too narrow, and 28 edges of absorption by as much, either way."]}, "run_times": {"this_property": ["HSE06 single point with band energies (49 atoms, 24 k-points, bands at 4 k-points): 34 s on 32 vCPUs (AMD EPYC).", "r²SCAN+rVV10 single point with independent-particle optics (49 atoms, 45 k-points, 240 bands, k·p interpolation between the k-points): 54 s on 16 vCPUs (AMD EPYC).", "r²SCAN+rVV10 single point with independent-particle optics (49 atoms, 45 k-points, 1 k-point for the optics, 69 empty bands): 38 s on 16 vCPUs (AMD EPYC).", "Together these used 43 vCPU-minutes."]}}